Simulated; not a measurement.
{"formula": "TbRuGe", "space_group": "Pnma", "property": "orbital make-up of the electronic states", "method": {"name": "r²SCAN, with Löwdin's projections of the states", "program": "our DFT code", "known_error": "In our tests on 61 crystals, our DFT code and VASP agreed within 0.05 eV on a centre and 1 point on a share nine times in ten, but another choice of orbitals often changes a share by 10 to 60% of itself, and typically moves a centre by 0.1 eV, or by 0.3 for an early metal's d and 0.7 for a metal's p."}, "notes": ["Our DFT code projects the states on free atoms' orbitals, made orthogonal by Löwdin's method, and our own script averages over energy, so counts and shares are approximate.", "A shell's centre is the mean energy of the middle 80% of its filled states, over all its element's atoms, and its marks are the means around their 10% and 90% points. Its count includes its share of the bonds, so a formally empty shell has one too.", "Energies are from the Fermi level, and states are counted down to −12 eV, or −17 for Tb 5d, Ge 4s and Ge 4p. A shell may have gaps between its marks, so its centre is a mean and needn't be a level. Weight in a distant band can pull a mark far out, and the centre too.", "Densities of states are of both spins, and are converged to about 5%, except beside narrow peaks and in dips. Those at the Fermi level are averaged over about 0.1 eV, so beside a steep edge they take in its tail.", "The rest of the states lies in shells that aren't named, such as most elements' outer s, or in no orbital, as between the atoms. Most metals' empty p shells aren't projected on, so their neighbours' counts and shares take in part of that weight.", "The d shell of Tb is wide enough to take in part of the neighbours' states, so its weight in the filled states and at the Fermi level can be too high.", "The remaining notes are on the crystal's structure and ground state.", "A real form can lie above another if it is made at high pressure or temperature. DFT can also misrank two forms, as r²SCAN puts rutile above anatase, and hcp Co above bcc.", "Tb is calculated as trivalent, with its 4f electrons held in the core, so their moment and levels are left out. Its PAW file is pslibrary's, regenerated with an added f projector that was set by agreement with VASP."], "caution": "The crystal's structure or ground state is in some doubt; see the notes after the results.", "structure": {"cell": {"a": 7.054, "b": 4.438, "c": 7.155}, "sites": [["Tb", "4c", 0.0178, 0.25, 0.1911], ["Ru", "4c", 0.3471, 0.25, 0.9354], ["Ge", "4c", 0.2002, 0.25, 0.6062]], "relaxed_in": "r²SCAN", "starting_structure": "a calculated one from the Materials Project"}, "values": {"filled_shells": {"Tb 5d": {"electrons_per_atom": 2.2, "centre_eV": -2.27, "lower_mark_eV": -6.9, "upper_mark_eV": -0.3}, "Ru 4d": {"electrons_per_atom": 7.5, "centre_eV": -2.02, "lower_mark_eV": -3.9, "upper_mark_eV": -0.6}, "Ge 4s": {"electrons_per_atom": 1.3, "centre_eV": -9.03, "lower_mark_eV": -9.6, "upper_mark_eV": -6.4}, "Ge 4p": {"electrons_per_atom": 2.8, "centre_eV": -3.11, "lower_mark_eV": -4.5, "upper_mark_eV": -0.7}}, "states_at_the_fermi_level_per_eV_per_atom": 0.73, "mean_states_per_eV_per_atom_in_ranges_from_the_fermi_level": {"−1.5 to 0 eV": 1.0, "−0.3 to 0 eV": 0.92, "0 to 0.3 eV": 0.44, "0 to 1.5 eV": 0.45}, "shares_at_the_fermi_level_percent": {"Ru 4d": 40, "Tb 5d": 31, "Ge 4p": 22, "Ge 4s": 1, "the rest": 6}, "states_at_the_fermi_level_per_eV_per_atom_of_its_element": {"Tb 5d": 0.68, "Ru 4d": 0.87, "Ge 4s": 0.022, "Ge 4p": 0.48}}, "ground_state": {"method": "r²SCAN", "program": "our DFT code", "energy_above_hull_meV_per_atom": 51, "magnetic_order_without_4f_moments": "none"}, "notes_on_the_results": {"notes": ["Within 1.5 eV of the Fermi level the density of states, per eV and atom and averaged over about 0.1 eV, is highest (1.43) at −1.30 eV. It stays above half of that from −2.28 to +0.03 eV, which reaches beyond those 1.5 eV. Within 1.5 eV of the Fermi level it is lowest (0.35) at +0.30 eV.", "The remaining notes are on the crystal's structure and ground state.", "The crystal lies 51 meV per atom above another structure of this formula, one from Alexandria in space group I4/mmm."]}, "run_times": {"this_property": ["Our DFT code, r²SCAN single point with density of states (12 atoms, 200 k-points, 1,350-point k-mesh for the density of states): 37 s on 16 vCPUs (AMD EPYC)."]}}